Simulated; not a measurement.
{"formula": "Cs4CaHg3F12", "space_group": "Im-3m", "property": "spin–orbit splittings at the band edges", "method": {"name": "r²SCAN with spin–orbit coupling", "program": "dft", "known_error": "In our tests on 11 semiconductors with no atom heavier than tellurium, r²SCAN's split-off energies were typically 5% under the measured ones (in Carrier and Wei, arXiv:cond-mat/0403409), while its gaps are usually too narrow, and its spin splittings have had only one test against measurement (Sakano et al., arXiv:1205.3005)."}, "notes": ["The bands, and so the gap, were made self-consistent with spin–orbit coupling, with no atom moved.", "The crystal has an inversion, which with time reversal keeps every level twofold, so no band's spins are split.", "The remaining notes are on the crystal's structure and ground state.", "The gap of a halide in r²SCAN is typically 25 to 35% too narrow, by our tests.", "With spin–orbit coupling a gap in r²SCAN is usually too narrow, so it needn't be nearer the real one than the gap without."], "values": {"r²SCAN_gap_without_the_coupling_eV": 2.03, "r²SCAN_gap_with_the_coupling_eV": 1.92, "valence_top_at": "Γ", "conduction_bottom_at": "Γ", "valence_spin_splitting_meV": 0, "valence_spin_splitting_coefficient_α_eV_Å": 0, "conduction_spin_splitting_meV": 0, "conduction_spin_splitting_coefficient_α_eV_Å": 0}, "structure": {"cell": {"a": 9.136}, "sites": [["Cs", "8c", 0.25, 0.25, 0.25], ["Ca", "2a", 0, 0, 0], ["Hg", "6b", 0, 0.5, 0.5], ["F", "12d", 0.25, 0, 0.5], ["F", "12e", 0.246, 0, 0]], "relaxed_in": "r²SCAN", "starting_structure": "a calculated one from the Alexandria database"}, "ground_state": {"method": "r²SCAN", "program": "dft", "energy_above_hull_meV_per_atom": 0, "magnetic_order": "none"}, "notes_on_the_results": {"notes": ["Without the coupling, neither edge is a threefold level that lies clear of the other bands, so no split-off energy is given."]}, "run_times": {"this_property": ["r²SCAN+SOC single point with band energies (20 atoms, 3×3×3 k-mesh, with a search for the band edges over many further k-points): 15 s on 16 vCPUs (Intel Xeon)."]}}